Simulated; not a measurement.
{"formula": "Y3BO6", "space_group": "Cmc2_1", "property": "dielectric response", "method": {"name": "r²SCAN perturbation theory, at 0 K", "program": "dft", "known_error": "In our tests against measurements, in r²SCAN, electronic permittivities of main-group and closed-shell compounds were typically 4% too high (65 crystals), and static ones under 20 were 4% off (85, mostly measured at room temperature)."}, "notes": ["The indices and the reflectance, at normal incidence, hold well below the gap and above the vibrations, and the polarisability is by Clausius and Mossotti's relation. A single permittivity is a mean over directions, and the single index and the reflectance follow from the mean electronic permittivity. The principal indices are listed lowest first, and the birefringence is their spread.", "Tensors have x along a and y in the plane of a and b, and a Born tensor is that of the atom at its site's listed position, with a row for each direction of the field. An element's sites are numbered in the structure's order.", "The listed frequencies are harmonic, at Γ and transverse, with each degenerate set given once. Stability away from Γ wasn't calculated.", "The static permittivity is for a cell that keeps its shape, so it leaves out any part from a piezoelectric strain.", "The remaining notes are on the crystal's structure and ground state.", "The gap in r²SCAN is typically 20 to 30% too narrow, by our tests."], "values": {"static_permittivity": 14.4, "electronic_permittivity": 3.76, "ionic_permittivity": 10.6, "refractive_index": 1.94, "principal_refractive_indices": [1.918, 1.946, 1.954], "birefringence": 0.036, "reflectance_below_the_gap": 0.102, "electronic_polarisability_Å3_per_formula_unit": 13.9, "static_permittivity_tensor": [[14.8, 0, 0], [0, 13.7, 0], [0, 0, 14.7]], "electronic_permittivity_tensor": [[3.82, 0, 0], [0, 3.68, 0], [0, 0, 3.79]], "born_charges_e": [{"site": "Y1", "mean": 3.66, "tensor": [[3.68, 0, 0], [0, 3.52, -0.24], [0, -0.21, 3.79]]}, {"site": "Y2", "mean": 3.77, "tensor": [[3.91, 0.36, 0.18], [0.32, 3.66, -0.01], [0.15, -0.04, 3.75]]}, {"site": "B", "mean": 2.55, "tensor": [[2.3, 0, 0], [0, 2.4, -0.06], [0, 0.05, 2.94]]}, {"site": "O1", "mean": -2.26, "tensor": [[-1.89, 0, 0], [0, -1.81, 0.1], [0, -0.01, -3.08]]}, {"site": "O2", "mean": -2.14, "tensor": [[-2.0, 0, 0], [0, -2.5, -0.05], [0, -0.03, -1.93]]}, {"site": "O3", "mean": -2.22, "tensor": [[-2.36, 0.37, -0.08], [0.41, -2.32, -0.11], [-0.03, -0.08, -1.98]]}, {"site": "O4", "mean": -2.46, "tensor": [[-2.59, -0.12, -0.18], [-0.07, -2.14, -0.14], [-0.14, -0.11, -2.63]]}], "infrared_active_frequencies_cm-1": [129, 133, 145, 146, 176, 179, 203, 212, 217, 219, 256, 269, 275, 275, 287, 297, 305, 313, 318, 330, 348, 350, 381, 400, 431, 437, 466, 470, 493, 509, 548, 579, 606, 608, 613, 633, 692, 760, 768, 788, 799, 815, 844, 848], "permittivity_that_each_adds": [0.25, 0.05, 0.09, 0.24, 0.04, 0.11, 0.04, 1.22, 2.13, 1.25, 0.29, 0.03, 0.6, 0.31, 0.18, 0.71, 0.34, 0.0, 0.0, 0.07, 0.0, 0.46, 0.15, 0.42, 0.18, 0.17, 0.0, 0.15, 0.16, 0.15, 0.01, 0.06, 0.01, 0.01, 0.0, 0.06, 0.0, 0.0, 0.0, 0.21, 0.21, 0.25, 0.0, 0.0], "other_optical_frequencies_cm-1": [102, 154, 182, 205, 251, 269, 309, 386, 438, 446, 580, 655, 860], "highest_polar_longitudinal_frequency_cm-1": 929}, "structure": {"cell": {"a": 8.702, "b": 10.907, "c": 5.128}, "sites": [["Y", "4a", 0, 0.1056, 0], ["Y", "8b", 0.1909, 0.3914, 0.0447], ["B", "4a", 0, 0.3064, 0.5963], ["O", "4a", 0, 0.2946, 0.3039], ["O", "4a", 0, 0.4368, 0.6981], ["O", "8b", 0.1381, 0.2452, 0.7203], ["O", "8b", 0.1604, 0.0138, 0.2759]], "relaxed_in": "r²SCAN", "starting_structure": "a calculated one from the Alexandria database"}, "ground_state": {"method": "r²SCAN", "program": "dft", "energy_above_hull_meV_per_atom": 76, "magnetic_order": "none"}, "notes_on_the_results": {"notes": ["Of the 10.6 that the ions add to the mean permittivity, 2.13 comes from the vibration at 217 cm⁻¹ (kinetic energy 61% O and 31% Y), 1.25 from that at 219 cm⁻¹ (54% Y and 42% O) and 1.22 from that at 212 cm⁻¹ (63% O and 33% Y). The lowest vibration that adds 0.1 or more is at 129 cm⁻¹ (77% Y and 23% O), and adds 0.25. The polar vibrations' mean frequency, weighted by what each adds and taken over inverse squares, is 242 cm⁻¹.", "The lowest optical vibration's kinetic energy is 93% Y, and the highest one's 75% B and 23% O."]}, "run_times": {"this_property": ["r²SCAN DFPT Γ-point phonons, permittivity and Born charges with their ground state (20 atoms, 48 k-points, further k-points of its own for the field's response): 63 s on 16 vCPUs (Intel Xeon)."]}}